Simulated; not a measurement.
{"reaction": "[TeO(OH)₂(H₂O)₂] + C₂H₅NO₂ ⇌ [TeO(C₂H₅NO₂)(OH)₂(H₂O)] + H₂O", "what": "Exchange of hydroxide, oxide or water for C₂H₅NO₂, to give Te(IV) with 1 × glycinate, at a net charge of 0", "ligand": {"name": "glycinate", "as_a_neutral_molecule": "C₂H₅NO₂", "SMILES_without_its_movable_protons,_and_with_its_donors_numbered": "[NH2:1]CC([O-:2])=[O:3]"}, "about": "An equilibrium in water at 25 °C and infinite dilution, of the sort that decides what wet etches, cleans and polishes dissolve and keep in solution. A complex here has one central atom, and is given in its lowest form found, with whatever number of bound waters that has. Ions and ligands are crossed to fill series, so many of these species would really precipitate, polymerise or react further, or form too slowly to be seen, and none of that is considered.", "series": ["Exchange of hydroxide, oxide or water for C₂H₅NO₂, to give M(IV) with 1 × glycinate, at a net charge of 0", "Exchange of hydroxide, oxide or water for L, with a charge of 0, to give Te(IV) with 1 × L, at a net charge of 0", "Exchange of hydroxide, oxide or water for C₂H₅NO₂, to give Te(IV) with n × glycinate, at a net charge of 0", "Exchange of hydroxide, oxide or water for C₂H₅NO₂, to give Te(IV) with 1 × glycinate, at a net charge of q"], "method": {"solvent": "There are two models of the water, both inside a continuum. The fuller one gives each solute 12 explicit outer waters, beyond any that are bound to its centre. The other has no outer waters. The continuum has no hydrogen bonds, and hydrates small or highly charged ions too weakly, so without outer waters a reaction that neutralises charge is often too favourable by many powers of ten.", "structures": "The learned potential OrbMol-v2, with a cheap continuum and corrections from DFT, searched the number of bound waters, the donors, the protons' places, the shape and the conformation. The lowest forms were then relaxed in B3LYP-D4 by PySCF, in C-PCM water with SMD's radii, with def2-SVP on H to F, def2-TZVP on heavier atoms (less the main groups' f functions), and diffuse functions on N, chalcogens and halogens. They were ranked by their free energy in ωB97M-V, the main method, less 8 kJ/mol for each bound water, which is our estimate of its gain from outer waters. The lowest was given outer waters, as were any close second and any likely form with one or two more bound waters, which may last only among outer ones. The lowest of those was then taken, by that method and the potential's vibrations, or by DFT's own where those were in doubt. It's used in every method. The model with no outer waters uses the form from which that cluster was begun, which needn't be its own lowest. Except under its clusters, a species is described below as it is with no outer waters.", "outer_waters": "The learned potential searched about 250 arrangements of the outer waters on that form, and B3LYP-D4 relaxed the whole of the likeliest cluster in which the solute keeps its protons and ligands. Its vibrations are from one-sided differences of DFT's forces, less the potential's estimate of their anharmonic error. A solute X has the chemical potential of X(H₂O)₁₂, less that of (H₂O)₁₂ at a twelfth of the liquid's concentration. One minimum so stands for the liquid's many arrangements. Bound waters may come off as it relaxes, which leaves more than 12 outer ones, and those further ones are subtracted at water's own chemical potential. The solute's conformation isn't searched again among the waters, so it may keep an inner hydrogen bond that they would really open. A free ligand, or an ion with only water's ligands, usually has the mean of two or three independent searches. Any CCSD(T) value with outer waters is ωB97M-V's, plus what CCSD(T) changes in the reaction without them, in which each proton is for this counted as H₃O⁺ less H₂O. There is none if a species has another form among the waters.", "free_energies": "All methods share the terms for nuclear motion: a rigid rotor with B3LYP-D4's unscaled harmonic vibrations, from differences of its forces, with Grimme's free-rotor entropy for modes under about 100 cm⁻¹. Small imaginary wavenumbers, which waters' nearly free turns often give, count as real. The terms include the spin's multiplicity and the symmetry number, which for a complex and its clusters is that of its donors on the nearest ideal polyhedron, halved if it's chiral and its ligand isn't. A linear complex has the whole molecule's, if that is larger. Other forms, conformers and orbital degeneracy aren't counted. Solutes are at 1 mol/L, and water is the pure liquid.", "energies": "Final energies are single points by PySCF, in the def2-TZVPD basis with density fitting, in SMD's continuum of water at 25 °C, with SMD18's radii for Br and I and at least 2 Å for each metal. Elements past Kr have def2's scalar-relativistic core potentials, and there is no other relativity, no spin–orbit coupling and no counterpoise correction. The second continuum is C-PCM, with 1.2 times the van der Waals radii (1.32 Å for H, and at least 2.4 Å for metals) and no surface tensions. The values in a vacuum are on the same structures. There most ions with two or more negative charges don't bind their last electrons, which only the basis holds in. CCSD(T) is a composite estimate of its basis limit in a vacuum, with ωB97M-V's solvation energy added: Hartree–Fock in quadruple zeta, MP2's correlation extrapolated from triple and quadruple zeta (both by PySCF), and Psi4's DLPNO-CCSD(T) less its local MP2 in triple zeta, with its normal cut-offs, but for a tight one on pairs and looser ones on triples. The bases are jun-cc-pV(n+d)Z for H, B to F and Al to Cl, cc-pwCVnZ for the d block, and aug-cc-pwCVnZ less its highest diffuse shell for the heavier p block, with core potentials from Cu on. The d block's outer cores and the heavier p block's d shells are correlated, and other cores are frozen. On 14 small reactions of ours, the local approximation was 0.014 eV (0.6% of their mean size) from canonical CCSD(T) on average, and at most 0.04 eV (3%), and bound every complex a little too weakly.", "water": "With outer waters, a water molecule's chemical potential is the step from (H₂O)₁₂ to (H₂O)₁₃, by the means of about 16 searches of each. Without them, it's that of one molecule in the continuum, at 55.34 mol/L.", "properties": "Charges, spins and Wiberg's bond orders are of ωB97M-V's orbitals in SMD, in intrinsic atomic orbitals that are built on the free atoms' Hartree–Fock orbitals. The frontier levels are that calculation's too, where the lowest empty one is often a diffuse state, and the dipole is about the centre of mass.", "tests": "Of 464 species that were searched again with twice the starts, 13 came out over 14 kJ/mol lower with outer waters, which is 2.5 powers of ten in a constant, and 13 as much higher. The largest fall was 25 kJ/mol. Of 925 searches of outer waters on ions that had several, 1 ended over 25 kJ/mol above their middle one, or the lower of two. Such a stray is left out, but wouldn't be noticed in a complex with a ligand, which nearly always has only one. In 189 reactions with no outer waters, ωB97M-V/def2-QZVPPD was 2.9 kJ/mol from the main method on average (4.2% of their free energies' mean size). In 189 reactions with no outer waters, ωB97M-V by Psi4 was 0.9 kJ/mol from the main method on average (1.3% of their free energies' mean size).", "runs": "The runs below include those on rival forms, whose warnings needn't apply to the forms that are used."}, "results": [{"model": "with 12 outer waters", "equation": "[TeO(OH)₂(H₂O)₂] + C₂H₅NO₂ ⇌ [TeO(C₂H₅NO₂)(OH)₂(H₂O)] + H₂O", "known_error": "We found too few measured constants of this sort to check it. As a rough guide, this is the check of our binding constants. Against 553 binding constants that were measured, or follow from measured constants, ωB97M-V's values with 12 outer waters were 2.5 powers of ten off on average (50% of their mean size), with a mean error of +1.8.", "scatter": "Independent searches of one solute's outer waters scatter by about 6 kJ/mol, which here is a standard deviation of about 1.4 in the value.", "log₁₀ K of exchange": {"ωB97M-V": -1.8, "PBE0-D3(BJ)": -1.3, "r²SCAN-D4": -1.7}, "agreement": "The 3 methods agree in sign, and span 0.5, or 28% of ωB97M-V's value. They share the structures and the model of the water, whose errors aren't in that spread."}, {"model": "with no outer waters", "equation": "[TeO(OH)₂(H₂O)] + C₂H₅NO₂ ⇌ [TeO(C₂H₅NO₂)(OH)₂] + H₂O", "known_error": "We found too few measured constants of this sort to check it. As a rough guide, this is the check of our binding constants. Against 553 binding constants that were measured, or follow from measured constants, ωB97M-V's values with no outer waters were 9.3 powers of ten off on average (185% of their mean size), with a mean error of +9.3.", "log₁₀ K of exchange": {"ωB97M-V": 2.1, "PBE0-D3(BJ)": 2.8, "r²SCAN-D4": 2.7, "LC-ωPBE-D3(BJ)": 2.5, "CCSD(T)": 1.7}, "agreement": "The 5 methods agree in sign, and span 1.1, or 52% of ωB97M-V's value. They share the structures and the model of the water, whose errors aren't in that spread.", "in_another_continuum": {"ωB97M-V in C-PCM": 4.6}}], "free_energy's_parts_kJ_per_mol": {"ωB97M-V energy in a vacuum": -151.0, "ωB97M-V SMD solvation": 113.3, "B3LYP-D4 nuclear motion, with spin and symmetry": 25.6, "total with no outer waters": -12.1, "ωB97M-V change to the model with outer waters": 22.3, "total with 12 outer waters": 10.3}, "species": [{"species": "[TeO(OH)₂(H₂O)]", "spin": "singlet", "coordination_number": 4, "shape": "seesaw", "opposite_each_other": ["H₂O and OH"], "bonds_to_the_centre": [{"donor": "O", "B3LYP-D4_lengths_Å": [1.839], "ωB97M-V_bond_orders": [1.16]}, {"donor": "OH", "B3LYP-D4_lengths_Å": [1.991, 2.003], "ωB97M-V_bond_orders": [0.7, 0.67]}, {"donor": "H₂O", "B3LYP-D4_lengths_Å": [2.674], "ωB97M-V_bond_orders": [0.1]}], "ωB97M-V_charges_e": {"Te": 2.05, "OH, on average": -0.5, "O": -1.12, "H₂O": 0.07}, "most_positive_proton": {"on": "O", "ωB97M-V_charge_e": 0.423, "B3LYP-D4_bond_length_Å": 0.972}, "ωB97M-V_levels_eV": {"highest filled": -10.32, "lowest empty": 0.553}, "ωB97M-V_dipole_D": 5.35, "ωB97M-V_SMD_solvation_energy_kJ_per_mol": -122.1, "CCSD_T1_diagnostic": 0.0185, "B3LYP-D4_zero_point_energy_kJ_per_mol": 134.7, "symmetry_number": 0.5, "searched": {"relaxations by the learned potential": 264, "constitutions ranked by DFT": 13, "forms that DFT began to relax": 9}, "other_forms": [{"form": "[TeO(OH)₂]", "spin": "singlet", "shape": "trigonal pyramidal", "donors": {"OH": 2, "O": 1}, "free_energy_above_it_with_no_outer_waters_kJ_per_mol": {"ωB97M-V": -7.1, "PBE0-D3(BJ)": -7.2, "r²SCAN-D4": -5.8, "LC-ωPBE-D3(BJ)": -8.9}}, {"form": "[Te(OH)₄]", "spin": "singlet", "shape": "seesaw", "donors": {"OH": 4}, "free_energy_above_it_with_no_outer_waters_kJ_per_mol": {"ωB97M-V": 0.7, "PBE0-D3(BJ)": 0.6, "r²SCAN-D4": -2.0, "LC-ωPBE-D3(BJ)": 0.2}}], "forms_compared_with_outer_waters": {"about": "Each is from its own search, and as DFT left it. Their free energies are by ωB97M-V and the learned potential's vibrations, and are unsure by about 10 kJ/mol. ", "forms": [{"form": "[TeO(OH)₂(H₂O)₂]", "spin": "singlet", "shape": "square pyramidal", "free_energy_kJ_per_mol": 0}, {"form": "[Te(OH)₄(H₂O)]", "spin": "singlet", "shape": "square pyramidal", "donors": {"OH": 4, "H₂O": 1}, "free_energy_kJ_per_mol": 9}]}, "its_clusters_with_outer_waters": [{"its_form_in_this_cluster": {"form": "[TeO(OH)₂(H₂O)₂]", "spin": "singlet", "shape": "square pyramidal", "donors": {"OH": 2, "O": 1, "H₂O": 2}}, "hydrogen_bonds_given_to_the_outer_waters": 6, "hydrogen_bonds_taken_from_them": 5, "ωB97M-V_charge_on_them_e": -0.01, "B3LYP-D4_bonds_to_the_centre_Å": {"O": [1.881], "OH": [1.969, 2.017], "H₂O": [2.571, 2.774]}, "ωB97M-V_chemical_potential_less_that_with_no_outer_waters_kJ_per_mol": 10.4}, {"hydrogen_bonds_given_to_the_outer_waters": 4, "hydrogen_bonds_taken_from_them": 4, "ωB97M-V_charge_on_them_e": 0.01, "B3LYP-D4_bonds_to_the_centre_Å": {"O": [1.868], "OH": [1.957, 2.001], "H₂O": [2.515]}, "ωB97M-V_chemical_potential_less_that_with_no_outer_waters_kJ_per_mol": -7.3}]}, {"species": "C₂H₅NO₂", "spin": "singlet", "the_ligands'_movable_protons_are_on": {"amine N": 1}, "most_positive_proton": {"on": "N", "ωB97M-V_charge_e": 0.39, "B3LYP-D4_bond_length_Å": 1.029}, "ωB97M-V_most_negative_donor's_charge_e": -0.76, "ωB97M-V_levels_eV": {"highest filled": -9.966, "lowest empty": 1.012}, "ωB97M-V_dipole_D": 15.44, "ωB97M-V_SMD_solvation_energy_kJ_per_mol": -195.6, "CCSD_T1_diagnostic": 0.016, "B3LYP-D4_zero_point_energy_kJ_per_mol": 213.5, "symmetry_number": 1, "searched": {"relaxations by the learned potential": 264, "constitutions ranked by DFT": 4, "forms that DFT began to relax": 11}, "its_clusters_with_outer_waters": [{"hydrogen_bonds_given_to_the_outer_waters": 3, "hydrogen_bonds_taken_from_them": 3, "ωB97M-V_charge_on_them_e": -0.06, "ωB97M-V_chemical_potential_less_that_with_no_outer_waters_kJ_per_mol": -8.4}, {"hydrogen_bonds_given_to_the_outer_waters": 2, "hydrogen_bonds_taken_from_them": 3, "ωB97M-V_charge_on_them_e": -0.11, "ωB97M-V_chemical_potential_less_that_with_no_outer_waters_kJ_per_mol": -5.4}, {"hydrogen_bonds_given_to_the_outer_waters": 3, "hydrogen_bonds_taken_from_them": 5, "ωB97M-V_charge_on_them_e": -0.12, "ωB97M-V_chemical_potential_less_that_with_no_outer_waters_kJ_per_mol": -6.4}]}, {"species": "[TeO(C₂H₅NO₂)(OH)₂]", "spin": "singlet", "coordination_number": 4, "shape": "seesaw", "opposite_each_other": ["OH and carboxyl O of C₂H₅NO₂"], "bonds_to_the_centre": [{"donor": "carboxyl O of C₂H₅NO₂", "B3LYP-D4_lengths_Å": [2.478], "ωB97M-V_bond_orders": [0.17]}, {"donor": "O", "B3LYP-D4_lengths_Å": [1.857], "ωB97M-V_bond_orders": [1.06]}, {"donor": "OH", "B3LYP-D4_lengths_Å": [1.989, 1.998], "ωB97M-V_bond_orders": [0.7, 0.68]}], "ωB97M-V_charges_e": {"Te": 2.06, "C₂H₅NO₂": 0.02, "OH, on average": -0.5, "O": -1.07}, "the_ligands'_movable_protons_are_on": {"amine N": 1}, "most_positive_proton": {"on": "O", "ωB97M-V_charge_e": 0.406, "B3LYP-D4_bond_length_Å": 0.975}, "ωB97M-V_levels_eV": {"highest filled": -10.163, "lowest empty": 0.573}, "ωB97M-V_dipole_D": 9.43, "ωB97M-V_SMD_solvation_energy_kJ_per_mol": -173.7, "CCSD_T1_diagnostic": 0.0169, "B3LYP-D4_zero_point_energy_kJ_per_mol": 290.5, "symmetry_number": 0.5, "searched": {"relaxations by the learned potential": 176, "constitutions ranked by DFT": 32, "forms that DFT began to relax": 9}, "other_forms": [{"form": "[Te(C₂H₅NO₂)(OH)₄]", "spin": "singlet", "shape": "square pyramidal", "donors": {"carboxyl O of C₂H₅NO₂": 1, "OH": 4}, "the_ligands'_movable_protons_are_on": {"amine N": 1}, "free_energy_above_it_with_no_outer_waters_kJ_per_mol": {"ωB97M-V": 27.2, "PBE0-D3(BJ)": 27.2, "r²SCAN-D4": 23.4, "LC-ωPBE-D3(BJ)": 29.9}}, {"form": "[TeO(C₂H₄NO₂)(OH)]", "spin": "singlet", "shape": "seesaw", "donors": {"amine N of C₂H₄NO₂": 1, "carboxyl O of C₂H₄NO₂": 1, "OH": 1, "O": 1}, "free_energy_above_it_with_no_outer_waters_kJ_per_mol": {"ωB97M-V": 20.0, "PBE0-D3(BJ)": 19.0, "r²SCAN-D4": 20.2, "LC-ωPBE-D3(BJ)": 20.0}}], "B3LYP-D4_harmonic_wavenumbers_cm⁻¹": "27 54 106 117 121 148 190 211 233 251 262 309 336 420 514 523 552 592 659 738 889 920 940 966 1045 1115 1132 1326 1351 1396 1441 1517 1587 1613 1633 2662 3096 3161 3455 3515 3719 3723", "B3LYP-D4_atoms_Å": "Te 0.000 0.000 0.000; N 0.001 -3.733 0.221; C -1.478 -3.780 0.286; C -2.086 -2.578 1.013; O -1.313 -1.616 1.343; O -3.308 -2.624 1.240; H 0.421 -3.744 1.159; H 0.369 -4.545 -0.288; H -1.863 -3.801 -0.744; H -1.790 -4.704 0.789; O 1.317 1.356 -0.647; O 0.661 -1.431 -0.980; O 1.103 -0.193 1.644; H 0.329 -2.843 -0.276; H 2.196 0.955 -0.781; H 0.688 -0.875 2.204", "its_clusters_with_outer_waters": [{"its_form_in_this_cluster": {"form": "[TeO(C₂H₅NO₂)(OH)₂(H₂O)]", "spin": "singlet", "shape": "square pyramidal", "donors": {"carboxyl O of C₂H₅NO₂": 1, "OH": 2, "O": 1, "H₂O": 1}, "the_ligands'_movable_protons_are_on": {"amine N": 1}}, "hydrogen_bonds_given_to_the_outer_waters": 5, "hydrogen_bonds_taken_from_them": 7, "ωB97M-V_charge_on_them_e": -0.14, "B3LYP-D4_bonds_to_the_centre_Å": {"carboxyl O of C₂H₅NO₂": [2.627], "O": [1.875], "OH": [1.971, 2.039], "H₂O": [2.586]}, "ωB97M-V_chemical_potential_less_that_with_no_outer_waters_kJ_per_mol": 8.1}], "the_first_cluster's_B3LYP-D4_atoms_Å": "Te 0.000 0.000 0.000; N 0.401 -3.129 2.087; C -1.044 -3.430 2.192; C -1.908 -2.183 2.003; O -1.333 -1.052 2.004; O -3.138 -2.366 1.866; H 0.731 -2.458 2.810; H 0.960 -3.985 2.167; H -1.304 -4.174 1.429; H -1.256 -3.862 3.181; O 0.906 0.853 -1.529; O 0.632 -1.748 -0.241; O 1.522 0.526 1.250; H 0.601 -2.669 1.155; H 1.850 0.542 -1.713; H 1.551 -0.066 2.048; O -1.067 -3.271 -1.718; H -0.438 -2.814 -1.105; H -0.503 -3.503 -2.488; O -1.331 3.464 0.554; H -0.730 3.525 -0.221; H -0.740 3.218 1.297; O 3.391 0.099 -2.059; H 3.797 0.320 -1.186; H 3.258 -0.877 -2.040; O 2.562 -2.527 -1.878; H 1.865 -2.231 -1.223; H 3.129 -3.148 -1.395; O 0.866 -3.705 -3.723; H 1.112 -4.632 -3.861; H 1.556 -3.345 -3.114; O 4.122 0.856 0.481; H 3.190 0.729 0.791; H 4.645 0.219 0.990; O -0.715 0.574 4.167; H -0.384 1.389 3.728; H -1.113 0.055 3.435; O 1.471 -0.954 3.587; H 2.216 -0.921 4.205; H 0.749 -0.404 3.987; O 0.404 2.637 2.624; H 0.942 1.976 2.125; H 1.036 3.279 2.982; O -1.862 -0.625 -1.682; H -1.713 -1.587 -1.855; H -2.675 -0.588 -1.115; O 0.407 3.535 -1.659; H 1.217 4.015 -1.426; H 0.662 2.581 -1.642; O -3.999 -0.501 0.025; H -4.838 -0.815 -0.344; H -3.772 -1.149 0.738"}], "run_times": ["a search by a learned potential (OrbMol-v2, with a cheap continuum), with single points by B3LYP-D4 in C-PCM water in PySCF, 4 runs (3 to 10 atoms): 18 to 89 s each on 8 vCPUs (AMD EPYC, Intel Xeon).", "relaxation of the likeliest forms by B3LYP-D4 in C-PCM water, in PySCF, 4 runs (3 to 10 atoms): 17 to 198 s each on 4 vCPUs (AMD EPYC).", "a search by a learned potential (OrbMol-v2, with a cheap continuum), with single points and forces by B3LYP-D4 in C-PCM water in PySCF, 2 runs (15 to 22 atoms): 147 to 1,048 s each on 8 vCPUs (AMD EPYC).", "relaxation of the likeliest forms by B3LYP-D4 in C-PCM water, in PySCF, 2 runs (15 to 22 atoms): 243 to 802 s each on 8 vCPUs (AMD EPYC, Intel Xeon).", "vibrations by B3LYP-D4 in C-PCM water, in PySCF, 5 runs (3 to 10 atoms): 5 to 200 s each on 4 vCPUs (AMD EPYC, Intel Xeon).", "def2-TZVPD single points in PySCF, in four functionals in SMD water, and in ωB97M-V also in C-PCM and a vacuum, 13 runs (3 to 19 atoms): 11 to 607 s each on 4 vCPUs (AMD EPYC, Intel Xeon).", "a search for forms with more bound waters by a learned potential (OrbMol-v2, with a cheap continuum), with single points by B3LYP-D4 in C-PCM water in PySCF, 2 runs (15 to 22 atoms): 74 to 106 s each on 8 vCPUs (AMD EPYC, Intel Xeon).", "a search of outer waters by a learned potential (OrbMol-v2, with a cheap continuum), 10 runs (45 to 52 atoms): 521 to 1,175 s each on 32 vCPUs (AMD EPYC, Intel Xeon).", "relaxation with outer waters by B3LYP-D4 in C-PCM water, in PySCF, 10 runs (45 to 52 atoms): 324 to 816 s each on 16 vCPUs (AMD EPYC, Intel Xeon).", "def2-TZVPD single points in PySCF, in three functionals in SMD water, 10 runs (45 to 52 atoms): 569 to 1,169 s each on 16 vCPUs (AMD EPYC).", "vibrations with outer waters by B3LYP-D4 in C-PCM water, in PySCF, 9 runs (46 to 52 atoms): 1,171 to 2,010 s each on 32 vCPUs (AMD EPYC, Intel Xeon).", "vibrations by B3LYP-D4 in C-PCM water, in PySCF, 3 runs (13 to 19 atoms): 141 to 339 s each on 16 vCPUs (AMD EPYC)."]}